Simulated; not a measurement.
{"formula": "Ba3Al10GeO20", "space_group": "C2/m", "property": "surface energy and band edges", "of": {"face": "(1 0 0)", "termination": "2 O, with Ba at 0.26 Å beneath it as cut"}, "method": {"name": "r²SCAN on a slab, with HSE06 for the band edges that are marked so", "program": "dft", "known_error": "In our tests on ten faces, ionisation energies were on average 0.4 eV off in HSE06 and 0.8 in r²SCAN, and up to 1.1 and 1.7 too low (MgO), and seven faces' affinities 0.3 and 0.4 eV off on average, and up to 0.9 and 1.2; the surface energy is untested."}, "notes": ["The band edges are the crystal's own, and leave out the face's states in the gap.", "The cut breaks 7.1 Al–O (1.74 Å) and 7.1 Ba–O (2.77 Å) bonds per nm², for the two new faces together.", "The slab is bare and stoichiometric. A learned potential (PET-OMat) chose its cut and starting positions, from which r²SCAN relaxed it, with its middle held. A reconstruction may have been missed.", "The remaining notes are on the crystal's structure and ground state.", "The gap in r²SCAN is typically 20 to 30% too narrow, by our tests."], "caution": "Some of these results are doubtful; see the notes after them.", "structure": {"cell": {"a": 15.6, "b": 11.344, "c": 4.956, "beta": 107.66}, "sites": [["Ba", "2a", 0, 0, 0], ["Ba", "4i", 0.2785, 0, 0.2527], ["Al", "4h", 0, 0.366, 0.5], ["Al", "8j", 0.1359, 0.2888, 0.1656], ["Al", "8j", 0.1466, 0.14, 0.6609], ["Ge", "2b", 0, 0.5, 0], ["O", "4i", 0.1056, 0, 0.5364], ["O", "4i", 0.4376, 0, 0.6157], ["O", "8j", 0.0693, 0.3809, 0.8922], ["O", "8j", 0.0855, 0.2569, 0.4387], ["O", "8j", 0.138, 0.1526, 0.0039], ["O", "8j", 0.2392, 0.3572, 0.3091]], "relaxed_in": "r²SCAN", "starting_structure": "a guess, made by putting other elements into another crystal's structure, and relaxing or resizing it with learned potentials", "slab": {"atoms": 102, "thickness_A": 22.3, "surface_cell": {"a": 4.96, "b": 11.34, "gamma": 90.0}}}, "values": {"surface_energy_J_per_m2": 1.56, "ionisation_energy_eV": 5.8, "electron_affinity_eV": 0.56, "ionisation_energy_hse06_eV": 6.56, "electron_affinity_hse06_eV": 0.3, "gap_at_face_eV": 3.5, "filled_surface_states_above_valence_top_eV": 0.37, "empty_surface_states_below_conduction_bottom_eV": 1.36, "tensile_surface_stress_averaged_over_directions_N_per_m": 3.4, "outer_atoms_move_out_from_slab_middle_A": {"O": -0.39}}, "ground_state": {"method": "r²SCAN", "program": "dft", "energy_above_hull_meV_per_atom": 0, "magnetic_order": "none"}, "notes_on_the_results": {"notes": ["Relaxing forms new Al–O bonds of 1.88 Å in place of severed ones.", "It moves O atoms by up to 1.4 Å, so the values are of a face that has rearranged, and may no longer end as it was cut.", "Another cut of this face, which the learned potential puts about as low or lower, wasn't calculated to the end or failed a check."]}, "run_times": {"this_property": ["The learned potential PET-OMat, first guess at the structure, which DFT may not use (34 atoms): 14 s on 4 vCPUs (AMD EPYC).", "The learned potential PET-OMat, screening and relaxations of candidate slabs, 5 runs: from 96 s (at most 128 atoms, 1 face) to 13 min (at most 128 atoms, 13 faces) on 16 vCPUs (AMD EPYC), summing to 26 min.", "r²SCAN single point, 24 runs: from 8 s (34 atoms, 45 k-points) to 6.1 min (170 atoms, 36 k-points, cell with vacuum) on 16 vCPUs (AMD EPYC), summing to 37 min.", "r²SCAN relaxation in a fixed cell, 4 runs (8 k-points, cell with vacuum): from 34 s (68 atoms, 6 steps) to 61 s (68 atoms, 8 steps) on 16 vCPUs (AMD EPYC), summing to 3.5 min.", "r²SCAN single point with band energies, 2 runs (102 atoms, 10 k-points, cell with vacuum): 75 s (bands at 18 k-points) and 97 s (bands at 22 k-points) on 16 vCPUs (AMD EPYC).", "r²SCAN single point with band energies (34 atoms, 18 k-points, bands at 1 k-point): 13 s on 4 vCPUs (AMD EPYC).", "HSE06 single point with band energies (34 atoms, 18 k-points, bands at 1 k-point): 19 s on 16 vCPUs (AMD EPYC).", "HSE06 single point, 2 runs (68 atoms, cell with vacuum): 43 s (3 k-points) and 84 s (6 k-points) on 16 vCPUs (AMD EPYC).", "Together these used 19 vCPU-hours.", "These runs were for 7 cuts of its faces together."]}}